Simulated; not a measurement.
{"formula": "GdI2", "space_group": "P6_3/mmc", "property": "altermagnetism and spin splitting", "method": {"name": "r²SCAN+rVV10", "program": "dft", "known_error": "Its classing of a given order agreed with a second analysis for all 137 antiferromagnets in our tests, so it is as sure as the calculated order and structure."}, "notes": ["These values belong to the calculated collinear order, which may well not be the real one, and another order would have others.", "The values leave out spin–orbit coupling.", "The remaining notes are on the crystal's structure and ground state.", "With spin–orbit coupling a gap in r²SCAN+rVV10 is usually too narrow, so it needn't be nearer the real one than the gap without.", "r²SCAN+rVV10 can choose the wrong magnetic order, or give one to a crystal that really has none."], "caution": "The crystal's structure or ground state is in some doubt; see the notes after the results.", "structure": {"cell": {"a": 4.085, "c": 15.13}, "sites": [["Gd", "2b", 0, 0, 0.25], ["I", "4f", "1/3", "2/3", 0.1145]], "relaxed_in": "r²SCAN+rVV10", "starting_structure": "a calculated one, made by putting other elements into a structure from the Materials Project or the Crystallography Open Database and relaxing it with the learned potential PET-OMat"}, "values": {"is_altermagnet": false, "largest_spin_moment_within_a_sphere_μB": 7.41}, "ground_state": {"method": "r²SCAN+rVV10", "program": "dft", "energy_above_hull_meV_per_atom": 0, "magnetic_order": "antiferromagnetic", "kind_of_order_is_decided_in_this_method": false}, "notes_on_the_results": {"notes": ["In the calculated order, spins are parallel out to 7.08 Å, and opposed in all of the Gd–Gd pairs at 7.57 Å and in none at 8.17 Å. The real crystal's pattern can be another.", "It isn't an altermagnet, since an inversion takes one spin's atoms to the other's, which makes the two spins' bands the same at every k-point. None of the orders that were searched is one.", "The remaining notes are on the crystal's structure and ground state.", "The magnetic order is undecided, since the lowest states are too close to rank with confidence.", "The gap depends on the order: in r²SCAN+rVV10 and on the same k-points, another state, with a net moment of 8.0 μB per formula unit, has a gap that is 0.29 eV narrower.", "At its size, the gap in r²SCAN+rVV10 is typically 20 to 40% too narrow, by our tests, and can be under half the real one."]}}